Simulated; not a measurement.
{"formula": "InSiTe3", "space_group": "P-31m", "property": "point defect", "of": {"defect": "I on Te's site"}, "method": {"name": "r²SCAN+rVV10 supercell at one k-point, searched from several starting structures in PBEsol, corrected for its size, and set against HSE06's band edges", "program": "VASP 6.6.1, with our DFT code for the band edges and the permittivity, and pydefect 0.10.1 for the correction", "known_error": "Twenty donors' levels were 0.15 eV from measured ones on average, but the seven deeper than 0.1 eV were 0.4 off and the worst 1.4; formation energies were 0.5 eV off for Schottky and Frenkel pairs, nearly all in halides, and a like calculation of neutral oxygen vacancies was 0.8 eV off."}, "notes": ["Charges from +1 to −1 were calculated, in a supercell of 50 atoms whose images lie 10.1 Å apart. There, at one mean-value k-point, away from Γ, VASP relaxed eight defect structures with PBEsol, and then, with r²SCAN+rVV10, the best at each charge that the defect held. A relaxation stops, often at its first step in the second functional, once it is predicted to gain under 4 meV more in the first or 8 meV in the second, and that gain is counted. One that runs out of steps may have up to 50 meV left. The size correction (after Kumagai and Oba) uses a static permittivity of 9 to 21 by axis.", "I₂ is taken as no richer than at 1000 K and 1 bar, and all else is at 0 K.", "A DX centre isn't ruled out, since the search has missed that deep state of charge −1 in other such donors. Only the nearest neighbours are listed, so longer bonds may be left out.", "The remaining notes are on the crystal's structure and ground state.", "Without spin–orbit coupling, a narrow gap in r²SCAN+rVV10 of a compound of Sb, Te, Hg or Tl can be too wide as well as too narrow.", "With spin–orbit coupling a gap in r²SCAN+rVV10 is usually too narrow, so it needn't be nearer the real one than the gap without."], "values": {"host_band_gap_eV": 0.95, "stable_charges": [1, 0], "further_charges_may_be_stable": true, "transition_levels": [{"charges": "+1/0", "above_valence_band_eV": 0.94, "below_conduction_band_eV": 0.02, "kind": "shallow donor"}], "formation_energy_with_fermi_level_at_valence_band_top_eV": {"+1": 0.2, "0": 1.14}, "formation_energy_with_fermi_level_in_mid_gap_eV": 0.68, "growth_for_these_energies": {"favours_the_defect": "most", "chemical_potentials_from_elements_at_0_K_eV": {"I": -1.06, "Te": -0.29}, "in_equilibrium_with": ["I₂ gas at 1000 K and 1 bar", "elemental Si", "solid In₂Te₃ from our own calculations"]}}, "structure": {"cell": {"a": 7.076, "c": 7.212}, "sites": [["In", "2c", "1/3", "2/3", 0], ["Si", "2e", 0, 0, 0.1602], ["Te", "6k", 0.3389, 0, 0.2627]], "relaxed_in": "r²SCAN+rVV10", "starting_structure": "a calculated one from the Materials Project"}, "ground_state": {"method": "r²SCAN+rVV10", "program": "our DFT code", "energy_above_hull_meV_per_atom": 0, "magnetic_order": "none"}, "notes_on_the_results": {"notes": ["Aligned by the mean electrostatic potential, HSE06's valence-band top lies 0.20 eV below r²SCAN+rVV10's, and its conduction-band bottom 0.11 eV above r²SCAN+rVV10's, whose gap is 0.64 eV with the supercell's settings. These values leave out spin–orbit coupling, which narrows the ground state's gap by 0.10 eV. Unless it is said below, a deep level stays put while those edges move, so its depth changes by that edge's shift.", "The level (+1/0) is shallow: no deeper state of its electron was found by a search that began in PBEsol, and a hydrogen-like model with a calculated band mass of 0.31 free-electron masses binds it by roughly 0.016 eV.", "At a charge of +1, it has 1 Si at 2.53 Å, where Te had 1 Si at 2.51 Å and 2 In at 3.01 Å."]}, "run_times": {"this_property": ["Our DFT code, r²SCAN single point, 2 runs (10 atoms): 5 s (4×4×4 k-mesh) and 7 s (150 k-points) on 4 vCPUs (AMD EPYC).", "Our DFT code, r²SCAN single point with band energies (10 atoms, 81 k-points, bands at 66 k-points): 5 s on 16 vCPUs (AMD EPYC).", "Our DFT code, r²SCAN single point with band energies, 4 runs (10 atoms): from 6 s (4×4×4 k-mesh, bands at 4 k-points) to 8 s (81 k-points, bands at 33 k-points) on 4 vCPUs (AMD EPYC), summing to 29 s.", "Our DFT code, HSE06 single point with band energies (10 atoms, 4×4×4 k-mesh, bands at 3 k-points): 86 s on 16 vCPUs (AMD EPYC).", "Our DFT code, r²SCAN DFPT Γ-point phonons, permittivity and Born charges with their ground state (10 atoms, 81 k-points, 192-point k-mesh for the density and further k-points of its own for the field's response): 76 s on 16 vCPUs (AMD EPYC).", "pydefect, finite-size charge corrections, 7 runs: 2 to 3 s each on 4 vCPUs (AMD EPYC), summing to 20 s.", "Its runs, timed or not, include those on the perfect crystal, and any on an element, but not those behind its hull of competing phases."]}}